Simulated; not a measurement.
{"formula": "C14H12N2O6Zn", "space_group": "C2/c", "property": "effective masses", "method": {"name": "r²SCAN+rVV10 without spin–orbit coupling or phonons, as the bare bands' conductivity masses, averaged over each edge's carriers at 300 K", "program": "The DFT code and BoltzTraP2 26.3.1"}, "notes": ["A carrier's mass is the harmonic mean over directions.", "The distance to the next band is the least at one k-point, among the states within 0.1 eV of the edge.", "A density-of-states mass gives the effective density of states at 300 K, and can lie under the conductivity mass where a band isn't parabolic.", "Values are capped at 50 mₑ. A heavier mass is only rough, and the interpolation's noise can make it far too light.", "Coordinates of k are in the reciprocal axes of the conventional cell.", "The remaining notes are on the crystal's structure and ground state.", "The gap in r²SCAN+rVV10 is typically 20 to 30% too narrow, by our tests."], "caution": "Some of these results are doubtful; see the notes after them.", "structure": {"cell": {"a": 21.91, "b": 4.849, "c": 12.077, "beta": 91.23}, "sites": [["N", "8f", 0.2503, 0.1966, 0.4526], ["H", "8f", 0.0374, 0.2604, 0.4328], ["H", "8f", 0.0511, 0.1012, 0.3182], ["H", "8f", 0.0839, 0.1591, 0.944], ["H", "8f", 0.1606, 0.0803, 0.2722], ["H", "8f", 0.161, 0.5091, 0.8993], ["H", "8f", 0.2366, 0.4393, 0.2291], ["Zn", "4e", 0, 0.5481, 0.25], ["C", "8f", 0.0722, 0.1223, 0.6373], ["C", "8f", 0.118, 0.0917, 0.11], ["C", "8f", 0.1185, 0.2142, 0.0051], ["C", "8f", 0.1607, 0.1741, 0.1908], ["C", "8f", 0.1612, 0.4134, 0.9802], ["C", "8f", 0.2034, 0.3742, 0.1667], ["C", "8f", 0.2041, 0.4949, 0.0616], ["O", "8f", 0.0372, 0.2751, 0.3506], ["O", "8f", 0.0384, 0.2353, 0.5665], ["O", "8f", 0.0682, 0.186, 0.7407]], "relaxed_in": "r²SCAN+rVV10", "starting_structure": "a measured one from the Crystallography Open Database"}, "values": {"electron_mass_mₑ": 12, "electron_masses_by_direction_mₑ": {"along b": 4.5, "at 7° from a": "over 50", "at 7° from the normal to the ab plane": "over 50"}, "electron_density_of_states_mass_mₑ": 12, "effective_density_of_conduction_states_at_300_K_per_cm3": 1e+21, "conduction_bottom_at": "zone-boundary point k = (0.5, 0.5, −0.5)", "distance_to_the_next_conduction_band_eV": 0.0, "hole_mass_mₑ": "over 50", "hole_masses_by_direction_mₑ": {"along c": "over 50", "along b": "over 50", "normal to the bc plane": "over 50"}, "hole_density_of_states_mass_mₑ": 31, "effective_density_of_valence_states_at_300_K_per_cm3": 4.3e+21, "valence_top_at": "Γ", "distance_to_the_next_valence_band_eV": 0.0}, "ground_state": {"method": "r²SCAN+rVV10", "program": "dft", "energy_above_hull_meV_per_atom": 207, "magnetic_order": "none"}, "notes_on_the_results": {"notes": ["The conduction band comes within 0.02 eV of its bottom at the zone-boundary point k = (0.5, 0.5, 0) too.", "Electrons, whose edge lies at the zone-boundary point k = (0.5, 0.5, −0.5): 4.45 mₑ along b, 55 at 7° from a and 190 at 7° from the normal to the ab plane, with a harmonic mean of 12.1. Their band comes within 0.02 eV of that edge at the zone-boundary point k = (0.5, 0.5, 0), where the gap counts as direct. Their density-of-states mass, with all bands and valleys, is 11.9 mₑ. At the edge's own wavevector, the next band lies 0.02 eV higher. Among the states within 0.1 eV of the edge, that vertical distance falls to zero.", "The valence band comes within 0.02 eV of its top at the zone-boundary point k = (0.5, 0.5, 0) too.", "Holes, whose edge lies at Γ: 400 mₑ along c, 920 along b and 1200 normal to the bc plane, with a harmonic mean of 670. Their band comes within 0.02 eV of that edge at the zone-boundary point k = (0.5, 0.5, 0), where the gap counts as direct. Their density-of-states mass, with all bands and valleys, is 30.7 mₑ. At the edge's own wavevector, the next band lies 0.02 eV lower. Among the states within 0.1 eV of the edge, that vertical distance falls to zero.", "HSE06 puts the conduction bottom at zone-boundary point k = (0.5, 0.5, 0), so the electrons' masses may differ from these.", "HSE06 puts the valence top near k = (0.4, 0.4, −0.4), so the holes' masses may differ from these."], "on_the_method": {"known_error": "We have no test on bands as narrow as its electrons' and holes', whose masses depend strongly on the functional, and whose real carriers often hop as small polarons."}}, "run_times": {"this_property": ["r²SCAN+rVV10 single point with band energies, 5 runs (70 atoms, 25 k-points): from 8 s (bands at 2 k-points) to 1.7 min (bands at 320 k-points) on 16 vCPUs (AMD EPYC), summing to 4.0 min.", "BoltzTraP2, band interpolation and Boltzmann transport (70 atoms, 6 bands, 86 irreducible k-points): 2 s on 4 vCPUs (AMD EPYC).", "Together these used 64 vCPU-minutes."]}}